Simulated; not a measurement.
{"material": "amorphous Mo₄₇N₃₃Ti₂₀", "nominal_atomic_percent": {"Mo": 47.0, "N": 33.0, "Ti": 20.0}, "how_its_cells_were_made": "The learned potential PET-MAD-S 1.6 cooled 6 melts of about 100 atoms (starting temperature 3200 to 3500 K) at 75 to 230 K/ps, with its pressure corrected to DFT's, to 45% of their starting temperature, and then to 300 K in a few ps. VASP, in r²SCAN at one k-point, without spin, then relaxed each glass's atoms and volume at 0 K. Springs keep nitrogen atoms from pairing while a cell is hot, so a real melt might lose that nitrogen as gas. So fast a quench leaves more disorder than a real glass has, and the composition may really crystallise or unmix.", "cell": "Number 6 of 6. One cell's values scatter about the glass's.", "atoms_in_the_cell": {"Mo": 48, "N": 34, "Ti": 20}, "structure": {"method": "A learned potential's quench, relaxed in r²SCAN by VASP.", "cubic_cell_side_angstrom": 10.912, "positions_angstrom": {"Mo": [[1.75, 9.26, 3.79], [7.97, 1.08, 4.13], [8.85, 3.84, 4.5], [10.28, 9.54, 5.31], [1.96, 0.62, 9.57], [9.31, 8.47, 2.44], [6.39, 3.01, 10.15], [4.36, 8.14, 1.94], [4.21, 2.57, 0.55], [1.32, 1.78, 1.11], [8.22, 10.56, 6.44], [5.68, 3.7, 7.38], [2.6, 6.68, 3.85], [7.02, 8.04, 0.54], [1.86, 3.58, 10.21], [4.79, 6.27, 6.72], [5.5, 10.61, 5.5], [2.53, 6.64, 8.39], [2.73, 4.2, 7.55], [0.25, 5.65, 9.38], [10.05, 6.63, 4.5], [6.59, 2.95, 1.94], [6.29, 8.56, 7.12], [1.15, 8.44, 1.59], [0.97, 9.0, 8.12], [10.56, 1.63, 5.38], [7.29, 6.1, 5.8], [7.19, 6.59, 8.83], [6.69, 9.87, 2.6], [5.17, 10.63, 10.71], [10.74, 10.68, 10.66], [10.09, 0.15, 8.02], [9.22, 7.99, 7.32], [1.0, 7.1, 6.07], [7.89, 8.62, 4.78], [5.3, 5.48, 3.61], [0.86, 4.08, 5.73], [3.65, 1.67, 6.55], [4.99, 1.14, 2.91], [3.33, 8.49, 6.15], [3.59, 4.08, 5.11], [5.44, 7.92, 4.42], [3.99, 2.1, 8.97], [4.04, 10.21, 8.11], [0.75, 2.33, 8.03], [4.98, 7.82, 9.62], [4.52, 5.07, 9.31], [9.7, 5.47, 7.03]], "N": [[10.35, 9.26, 0.96], [7.08, 1.0, 2.3], [0.79, 0.06, 4.46], [9.2, 6.27, 8.94], [8.22, 4.36, 6.34], [5.61, 4.71, 5.55], [10.22, 1.27, 1.01], [9.92, 9.14, 8.97], [0.63, 6.88, 0.05], [1.94, 3.79, 4.0], [6.95, 1.18, 5.94], [3.78, 5.99, 2.26], [8.9, 10.12, 3.47], [8.74, 6.87, 1.17], [1.03, 4.08, 1.34], [3.11, 1.85, 2.2], [3.04, 8.51, 8.38], [7.12, 10.05, 0.39], [4.15, 2.09, 4.57], [0.95, 5.49, 7.36], [8.22, 3.04, 0.29], [10.74, 3.55, 9.51], [6.48, 5.05, 10.09], [4.78, 10.21, 1.86], [3.59, 10.56, 6.07], [9.66, 5.04, 3.12], [9.68, 2.09, 3.56], [7.23, 2.71, 8.32], [9.02, 0.54, 9.71], [6.78, 4.94, 2.13], [3.56, 8.48, 3.97], [1.57, 2.01, 6.15], [5.9, 9.92, 8.85], [3.53, 4.5, 0.17]], "Ti": [[1.58, 10.82, 6.39], [7.85, 9.72, 9.37], [6.3, 0.91, 8.0], [7.97, 5.1, 0.44], [2.21, 1.67, 4.02], [5.97, 2.71, 5.01], [2.52, 6.24, 0.42], [7.9, 6.3, 3.0], [2.86, 4.09, 2.22], [10.58, 5.88, 1.59], [8.18, 0.97, 0.62], [2.87, 10.69, 1.59], [8.99, 2.45, 9.28], [0.16, 3.54, 3.17], [10.21, 3.31, 0.52], [9.73, 7.74, 10.46], [2.73, 8.94, 10.38], [10.53, 0.31, 2.81], [8.4, 2.44, 6.73], [5.25, 5.52, 0.89]]}}, "density": {"method": "The volume that VASP's r²SCAN gave after the learned potential's quench.", "known_error": "Against 31 measured amorphous metals it was 3% high on average, and its root-mean-square error in a change was 9%.", "g_per_cm3": 7.72}, "resistivity": {"method": "Calculated by the Kubo–Greenwood formula, in r²SCAN without spin, by our plane-wave PAW DFT code, at 500 eV on a shifted 3×3×3 mesh. The formula's delta function is broadened to a half-width of 0.1 eV at 1/e of its height. The conductivity is averaged over the axes. The structure is VASP's relaxed one, with no thermal motion, so the temperature enters only by the Fermi function. Spin–orbit coupling, localisation beyond the cell, and a real sample's impurities, voids and surfaces are left out.", "known_error": "It narrowly missed our bar on 93 measured amorphous metals with under 40% of Mn, Fe and Co. It was about 10% low on average, and the root-mean-square error of the logarithm was 26% (32% among films), against 53% for one constant. By a split made afterwards, the 71 that are based on transition metals give 21% against 28%, with 83% of clearly different pairs in the right order, where our bar is 85%. All ten that measure over 300 µΩ cm came out at 0.4 to 0.7 of that. Only one of the 93 held nitrogen, and none was a boride or phosphide of an early transition metal.", "at_300_k_microohm_cm": 175.0, "at_other_broadenings_microohm_cm": {"0.05 eV": 196.0, "0.2 eV": 177.0, "0.4 eV": 169.0}, "notes_on_the_results": {"cautions": ["Among the checked alloys that were calculated at 100 to 200 µΩ cm, one constant did as well as this method (22%), so a small difference from another such alloy may not be real."]}}, "density_of_states": {"method": "Our sums over the same levels, in r²SCAN without spin, by our plane-wave PAW DFT code, each broadened by exp(−x²/s²) with s = 0.15 eV, and counting both spins.", "known_error": "It wasn't checked against measurements. A measured Sommerfeld coefficient is larger than the bare one, by the electrons' coupling to vibrations and spins.", "at_the_fermi_level_per_ev_and_atom": 0.53}, "run_times": ["r²SCAN ground state and Kubo–Greenwood sums in our DFT code (102 atoms): 166 s on 16 vCPUs (AMD EPYC)."]}